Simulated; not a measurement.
{"formula": "BaNi6P2", "space_group": "P4/mmm", "property": "magnetic ordering temperature, exchange couplings and magnons", "method": {"name": "r²SCAN linear response, with a classical Monte Carlo", "program": "The DFT code and UppASD 6.0.2"}, "notes": ["The spins are turned slightly, with all the electrons free to relax, and the energy is mapped on E = −Σ J e·e over pairs of unit vectors, so a positive J favours parallel spins.", "The response is on a k-mesh of 1,014 points, with 102 empty bands and a smearing of 0.1 eV.", "The model leaves out anisotropy, which can hold a collinear order against a small gain.", "The Curie–Weiss temperature is much rougher than an ordering temperature, and can have the wrong sign where couplings compete.", "A coupling's neighbours are the number of such pairs that an atom of its first site has, on average.", "An element's sites are numbered as they come in the structure.", "The remaining notes are on the crystal's structure and ground state.", "r²SCAN can give a metal moments that are too large, or that the real one lacks, and can choose the wrong order."], "caution": "Some of these results are doubtful; see the notes after them.", "values": {"curie_temperature_K": null, "mean_field_temperature_K": null, "curie_weiss_temperature_K": -20, "model_keeps_the_order": false, "magnon_bandwidth_meV": null, "mean_spins_with_what_they_induce_μB": {"Ni1": 1.67}, "chief_couplings": [{"pair": "Ni1–Ni1", "distance_Å": 3.87, "neighbours": 4, "J_meV": -5.69}, {"pair": "Ni1–Ni1", "distance_Å": 5.47, "neighbours": 4, "J_meV": 3.75}, {"pair": "Ni1–Ni1", "distance_Å": 7.73, "neighbours": 4, "J_meV": 0.86}, {"pair": "Ni1–Ni1", "distance_Å": 8.65, "neighbours": 8, "J_meV": -0.17}, {"pair": "Ni1–Ni1", "distance_Å": 8.93, "neighbours": 2, "J_meV": 0.33}, {"pair": "Ni1–Ni1", "distance_Å": 11.6, "neighbours": 4, "J_meV": 1.13}]}, "structure": {"cell": {"a": 3.867, "c": 8.927}, "sites": [["Ba", "1a", 0, 0, 0], ["Ni", "1b", 0, 0, 0.5], ["Ni", "1d", 0.5, 0.5, 0.5], ["Ni", "4i", 0, 0.5, 0.3336], ["P", "2h", 0.5, 0.5, 0.2201]], "relaxed_in": "r²SCAN", "starting_structure": "a calculated one from the Alexandria database"}, "ground_state": {"method": "r²SCAN", "program": "dft", "energy_above_hull_meV_per_atom": 91, "magnetic_order": "ferromagnetic", "kind_of_order_is_decided_in_this_method": false}, "notes_on_the_results": {"notes": ["In this calculation it is a metal. The moment on Ni3 (0.23 μB) counts as induced, and not as a spin.", "All of one atom's couplings add up to: Ni1 −5.13 meV. The model fades them out between 7 and 14 Å, and each sum is of the faded ones, though the chief couplings are given whole.", "Cooled in UppASD, the model ends in another collinear order, 23 meV per spin below this order. In that state the Ni1–Ni1 pairs at 3.87 Å that are parallel in this order have a mean cosine of −1.00, and the Ni1–Ni1 pairs at 11.60 Å that are parallel in this order have a mean cosine of −1.00.", "In a classical Monte Carlo (UppASD) the cooled state orders at 104 K, against 159 K in mean field. Since that state isn't the collinear order that was calculated, neither of its temperatures is given as a value. Couplings from small turns may not hold so far from the calculated order, so they suggest only that turning some spins would lower it.", "The remaining notes are on the crystal's structure and ground state.", "The magnetic order is undecided, since the lowest states are too close to rank with confidence."]}, "run_times": {"this_property": ["r²SCAN single point (9 atoms, 100 k-points, spin-polarised, light settings): 13 s on 4 vCPUs (Intel Xeon).", "r²SCAN single point with exchange couplings (9 atoms, 1,014 k-points, spin-polarised): 13 min on 16 vCPUs (AMD EPYC).", "UppASD, classical Heisenberg Monte Carlo temperature scan with the model's ground state (1 spin and 43 couplings per cell, supercells of some thousands of spins): 65 s on 16 vCPUs (AMD EPYC).", "Together these used 3.7 vCPU-hours."]}}